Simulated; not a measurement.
{"formula": "Li3NbO4", "space_group": "I-43m", "property": "Seebeck coefficient against doping and temperature", "of": {"carriers": "holes"}, "method": {"name": "Boltzmann equation at a constant relaxation time, on r²SCAN's bands with spin–orbit coupling", "program": "The DFT code and BoltzTraP2 26.3.1", "known_error": "In our only tests with gaps over 1 eV in r²SCAN, on three oxides and TiCoSb, whose gaps reach 2.2 eV, it fell short of all 14 measured coefficients, typically by a third."}, "notes": ["BoltzTraP2 interpolated the bands from 21 k-points that symmetry leaves distinct, and misses further points near the edges by about 4 meV.", "Each mass is that of one parabolic band with as many holes and the same conductivity or Seebeck coefficient.", "While one sign of carrier conducts, the coefficient depends on how the relaxation time changes with energy, and not on its length. The second set of values has scattering in proportion to the density of states, which in doped crystals missed measurements by more, nearly always falling short, and sometimes had the wrong sign.", "Doping only moves the Fermi level in the static crystal's bands, which is crude at 10²¹ per cm³. Phonon drag and polarons are left out, and whether the crystal can be so doped or so heated isn't calculated.", "The remaining notes are on the crystal's structure and ground state.", "In a wide-gap oxide of Ti, V, Nb, Ta, Mo or W, the gap in r²SCAN is typically 0 to 15% below the measured edge of absorption, by our tests."], "caution": "Some of these results are doubtful; see the notes after them.", "values": {"net_doping_per_cm3": [1e+18, 1e+19, 1e+20, 1e+21], "seebeck_coefficient_microvolt_per_K": {"300 K": [828, 630, 432, 238], "600 K": [900, 702, 504, 307], "900 K": [931, 733, 534, 336]}, "seebeck_coefficient_with_scattering_by_density_of_states_microvolt_per_K": {"300 K": [775, 577, 380, 196], "600 K": [894, 696, 498, 305], "900 K": [940, 741, 543, 346]}, "conductivity_over_relaxation_time_1e18_per_ohm_m_s": {"300 K": [0.0025, 0.025, 0.24, 2.3], "600 K": [0.0017, 0.017, 0.17, 1.7], "900 K": [0.0015, 0.015, 0.15, 1.5]}, "fermi_level_below_the_valence_band_top_eV": {"300 K": [-0.19, -0.13, -0.07, -0.01], "600 K": [-0.44, -0.32, -0.2, -0.08], "900 K": [-0.7, -0.52, -0.34, -0.16]}, "conductivity_mass_in_electron_masses": {"300 K": [11, 11, 12, 12], "600 K": [16, 16, 16, 17], "900 K": [19, 19, 19, 19]}, "seebeck_mass_in_electron_masses": {"300 K": [13, 13, 13, 13], "600 K": [12, 12, 12, 12], "900 K": [9.9, 9.9, 9.9, 9.7]}, "highest_power_factor_over_relaxation_time_1e10_W_per_m_K2_s": {"300 K": 13, "600 K": 16, "900 K": 17}, "doping_at_that_power_factor_per_cm3": {"300 K": 1e+21, "600 K": 1e+21, "900 K": 1e+21}, "seebeck_coefficient_at_that_power_factor_microvolt_per_K": {"300 K": 238, "600 K": 307, "900 K": 336}, "gap_of_these_bands_eV": 4.47}, "structure": {"cell": {"a": 8.397}, "sites": [["Li", "24g", 0.121, 0.121, 0.3938], ["Nb", "8c", 0.3594, 0.3594, 0.3594], ["O", "8c", 0.1134, 0.1134, 0.1134], ["O", "24g", 0.1229, 0.1229, 0.6373]], "relaxed_in": "r²SCAN", "starting_structure": "a measured one from the Crystallography Open Database"}, "ground_state": {"method": "r²SCAN", "program": "dft", "energy_above_hull_meV_per_atom": 0, "magnetic_order": "none"}, "notes_on_the_results": {"notes": ["The holes are so heavy that they may hop rather than move in bands, which the calculation assumes.", "The bands have a gap of 4.47 eV, against a gap of 4.48 eV without spin–orbit coupling.", "Within 0.3 eV of their top, the valence bands have maxima at Γ (one valley, shared by 3 bands), at a point near k = (0.8, 0.18, 0.18) (one valley, with one spin, 0.04 eV lower), at H (one valley, 0.06 eV lower), at Γ (one valley, shared by 2 bands, 0.06 eV lower) and further off at other points. Here k is in the reciprocal axes of the conventional cell. Valleys with a barrier of under 15 meV between them count as one. Where the coupling parts the spins, a valley that is named for a point may lie beside it.", "The highest power factor is sought among the dopings of 10¹⁷ to 10²¹ per cm³ that give the coefficient the carriers' own sign, and leave the Fermi level within 0.5 eV of the gap. At 300, 600 and 900 K it is still rising at one of those limits."]}, "run_times": {"this_property": ["r²SCAN+SOC single point with band energies, 2 runs (32 atoms, 32 k-points): 68 s (bands at 10 k-points) and 78 s (bands at 39 k-points) on 16 vCPUs.", "BoltzTraP2, band interpolation and Boltzmann transport (32 atoms, 66 bands, 21 irreducible k-points): 13 s on 4 vCPUs (Intel Xeon).", "BoltzTraP2, band interpolation and search for valleys (32 atoms, 66 bands, 21 irreducible k-points): 2 s on 4 vCPUs (Intel Xeon).", "Together these used 40 vCPU-minutes."]}}